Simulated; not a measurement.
{"formula": "CrFe6Ge", "space_group": "P4/mmm", "property": "surface energy and work function", "of": {"face": "(1 0 1)", "termination": "half a plane of CrGe, with 2 Fe at 0.83 Å beneath it as cut"}, "method": {"name": "r²SCAN on a slab", "program": "dft", "known_error": "In our r²SCAN tests on four faces of Fe and Ni, work functions were 0.25 to 1.0 eV too low, and Fe's mean surface energy matched measurement; other magnets' are untested."}, "notes": ["The slab was started in the crystal's magnetic order, and no other was tried at the face.", "The surface stress is rough: in our test on one face of a metal, it went from 0.8 to 1.9 N/m with the mesh and the thickness.", "The moments are sizes, for each element's outermost atoms, however deep those lie. Each is within a sphere whose radius is about 0.4 of its atom's shortest bond, so a change in that bond at the face changes the value by that alone.", "The cut leaves half of one plane on each side, and a face that ends in a whole plane can have very different values.", "The slab is bare and stoichiometric. A learned potential (PET-OMat) chose its cut and starting positions, from which r²SCAN relaxed it. A reconstruction may have been missed, and no other thickness was tried.", "The remaining notes are on the crystal's structure and ground state.", "r²SCAN puts the magnetic metals Cr, Fe and Co too low in energy beside many of their compounds, so one that has been made can seem unstable, most of all where that element is among its competing phases.", "r²SCAN can give a metal moments that are too large, or that the real one lacks, and can choose the wrong order."], "structure": {"cell": {"a": 4.116, "c": 5.65}, "sites": [["Cr", "1a", 0, 0, 0], ["Fe", "1b", 0, 0, 0.5], ["Fe", "1c", 0.5, 0.5, 0], ["Fe", "4i", 0, 0.5, 0.2493], ["Ge", "1d", 0.5, 0.5, 0.5]], "relaxed_in": "r²SCAN", "starting_structure": "a calculated one from the Open Quantum Materials Database", "slab": {"atoms": 64, "thickness_A": 13.3, "surface_cell": {"a": 6.99, "b": 8.23, "gamma": 90.0}}}, "values": {"surface_energy_J_per_m2": 2.17, "work_function_eV": 4.17, "tensile_surface_stress_averaged_over_directions_N_per_m": 1.8, "outer_atoms_move_out_from_slab_middle_A": {"Ge": -0.13, "Cr": -0.01}, "moment_within_spheres_of_topmost_atoms_μB": {"Cr": 3.64, "Fe": 3.02}, "their_moment_within_spheres_in_the_crystal_μB": {"Cr": 2.5, "Fe": 2.54}}, "ground_state": {"method": "r²SCAN", "program": "dft", "energy_above_hull_meV_per_atom": 116, "magnetic_order": "ferrimagnetic"}, "notes_on_the_results": {"notes": ["The cut breaks 34.8 Fe–Fe (2.49 to 2.91 Å), 24.3 Cr–Fe (2.49 to 2.91 Å) and 24.3 Fe–Ge (2.50 to 2.91 Å) bonds per nm², for the two new faces together.", "Another cut of this face gives 2.19 J/m², as the mean of its two sides.", "Another cut of this face gives 2.16 J/m², as the mean of its two sides."]}, "run_times": {"this_property": ["The learned potential PET-OMat, first guess at the structure, which DFT may not use (8 atoms): 8 s on 4 vCPUs (Intel Xeon).", "The learned potential PET-OMat, screening and relaxations of candidate slabs, 3 runs (at most 96 atoms): from 21 s (1 face) to 2.5 min (13 faces) on 16 vCPUs, summing to 3.7 min.", "r²SCAN relaxation in a fixed cell, 5 runs (spin-polarised, cell with vacuum): from 84 s (16 atoms, 81 k-points, 10 steps) to 4.4 min (32 atoms, 54 k-points, 5 steps) on 16 vCPUs, summing to 14 min.", "r²SCAN single point, 9 runs (spin-polarised): from 21 s (8 atoms, 2,240 k-points) to 4.4 min (32 atoms, 112 k-points, cell with vacuum) on 16 vCPUs, summing to 16 min.", "Together these used 9.0 vCPU-hours.", "These runs were for 5 cuts of its faces together."]}}